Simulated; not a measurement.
{"formula": "SrRh2Sb2", "space_group": "C2/m", "property": "Bader charges", "method": {"name": "r²SCAN, with Bader's analysis of the density", "program": "our DFT code", "known_error": "In our tests on over 100 crystals, our DFT code's and VASP's mean charges of an element differed by 0.01 e in the median, and by about 0.3 e at most, in perchlorates, where our DFT code's match a calculation with all the electrons."}, "notes": ["A Bader charge is not an oxidation state: in a salt it's usually smaller, and in an alloy it also counts how the atoms share the space.", "Our own script averages the atoms' charges, and gives any maximum of the density on a bond between two like atoms of a non-metal or metalloid to those atoms.", "Electrons between the atoms, as in an electride, count as an atom's unless the density has a maximum there.", "The values leave out spin–orbit coupling."], "values": {"mean_charges_e": {"Sr": 1.44, "Rh": -0.71, "Sb": -0.01}, "mean_basin_volumes_Å3": {"Sr": 19.6, "Rh": 22.1, "Sb": 25.9}}, "structure": {"cell": {"a": 6.078, "b": 7.132, "c": 5.969, "beta": 116.57}, "sites": [["Sr", "2a", 0, 0, 0], ["Rh", "4h", 0, 0.2125, 0.5], ["Sb", "4i", 0.384, 0, 0.7028]], "relaxed_in": "r²SCAN", "starting_structure": "a calculated one from the Alexandria database"}, "ground_state": {"method": "r²SCAN", "program": "our DFT code", "energy_above_hull_meV_per_atom": 11, "magnetic_order": "none"}, "notes_on_the_results": {"notes": ["The remaining notes are on the crystal's structure and ground state.", "The crystal lies 11 meV per atom above another structure of this formula, one from OQMD in space group P4/nmm."]}, "run_times": {"this_property": ["Our DFT code, r²SCAN single point with Bader charges (5 atoms, 768 k-points): 31 s on 4 vCPUs (AMD EPYC)."]}}